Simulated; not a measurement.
{"formula": "SrCa2Ag2Ge2", "space_group": "R-3m", "property": "plasma frequency and Fermi velocity", "method": {"name": "r²SCAN", "program": "The DFT code and BoltzTraP2 26.3.1", "known_error": "In our tests on 28 metals, its plasma frequencies missed the measured ones by 13% in the median and were mostly too high, most of all in the magnets Fe and FeSn, at 1.7 and 2.6 times the measured."}, "notes": ["BoltzTraP2 interpolated the bands from 319 irreducible k-points. The sums over the Fermi surface are at 300 K, without spin–orbit coupling. The plasma frequency is Drude's, unscreened. All electrons are taken to have one mean free path λ, which isn't calculated. Correlations that make electrons heavier are left out."], "caution": "Some of these results are doubtful; see the notes after them.", "values": {"plasma_frequency_eV": 1.1, "rms_fermi_velocity_1e5_m_per_s": 3.08, "resistivity_times_mean_free_path_1e-16_ohm_m2": 134, "lowest_plasma_frequency_eV": 1.01, "highest_plasma_frequency_eV": 1.14, "resistivity_times_mean_free_path_along_best_axis_1e-16_ohm_m2": 126, "resistivity_times_mean_free_path_along_worst_axis_1e-16_ohm_m2": 152}, "structure": {"cell": {"a": 4.696, "c": 27.908}, "sites": [["Sr", "3a", 0, 0, 0], ["Ca", "6c", 0, 0, 0.1279], ["Ag", "6c", 0, 0, 0.4091], ["Ge", "6c", 0, 0, 0.2503]], "relaxed_in": "r²SCAN", "starting_structure": "a calculated one from the Alexandria database"}, "ground_state": {"method": "r²SCAN", "program": "dft", "energy_above_hull_meV_per_atom": 33, "magnetic_order": "none"}, "notes_on_the_results": {"notes": ["The plasma frequency is 1.14 eV in the ab plane and 1.01 along c, with a root mean square of 1.10. On their own k-mesh, these sums have 0.12 states per eV and atom at the Fermi level.", "The resistivity times λ is 126 × 10⁻¹⁶ Ω m² in the ab plane and 152 along c, with a harmonic mean of 134.", "In this method it has few carriers, whose number rests on a slight overlap of the bands, so these figures are only rough."]}, "run_times": {"this_property": ["r²SCAN single point with band energies (7 atoms, 338 k-points, bands at 50 k-points): 18 s on 4 vCPUs (AMD EPYC).", "r²SCAN single point with band energies, 4 runs (7 atoms, 338 k-points): from 9 s (bands at 144 k-points) to 18 s (bands at 320 k-points) on 16 vCPUs (AMD EPYC), summing to 57 s.", "BoltzTraP2, band interpolation and Boltzmann transport, 3 runs (7 atoms, 5 bands): from 2 s (50 irreducible k-points) to 3 s (319 irreducible k-points) on 4 vCPUs (Intel Xeon), summing to 7 s.", "Together these used 17 vCPU-minutes."]}}